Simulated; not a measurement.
{"material": "monolayer GeS on Ti(10-10)", "family": "contacts to monolayer semiconductors", "design": {"channel": "GeS", "contact": "Ti", "face": "(10-10)"}, "system": "monolayer GeS on Ti(10-10)", "channel": "GeS", "contact": "Ti", "contact_structure": "hcp", "contact_face": "(10-10)", "method": "One unstrained sheet on a slab of the contact, relaxed in r²SCAN+rVV10 by our DFT code, with 0.1 eV of Gaussian smearing, from a structure that the learned potential PET-MAD had chosen and relaxed. The free sheet's HSE06 band edges, with spin–orbit shifts from r²SCAN in VASP, are placed by the electrostatic potential at the sheet's innermost atoms. The values are the cells' weighted mean.", "check_against_measurements": {"summary": "Against published spectra of 18 monolayers on clean conductors (such as those of Bruix et al.), hole barriers were 0.20 eV off (root mean square, and 0.64 at worst), and the change from one channel to another 0.13 eV off, while three monolayer transistors' electron barriers (Xing et al. and Liu et al.) were 0.16 to 0.63 eV under the calculated ones. The change from one contact to another is much less sure: in those spectra it was 0.23 eV off, no better than predicting no change (0.20), and in devices, mostly of thicker flakes that were calculated as one sheet, it was 0.34 eV off against 0.42, a gain that rests on one laboratory's series, with only 5 of 14 large calculated changes measured at half their size or more. One more measured contact gave no result, as its relaxation didn't settle. A later comparison, with one spectrum each of MoSSe, WSSe, PtTe₂, phosphorene, arsenene and PbI₂ (such as that of Sakano et al.), was worse: their hole barriers were 0.38 eV off (0.73 for phosphorene), and a change of channel 0.41 eV, against 0.73 for predicting none. Beyond those, only the dichalcogenides of Mo and W, PtSe₂, InSe and GaSe were compared. The other properties, the metallic compounds and most of the other contacts weren't.", "properties": {"electron barrier": {"bar": "missed, with an error of 0.23 eV in a change of contact in spectra, against 0.20 for predicting no change, though it met the bar in devices and, over all the spectra, for a change of channel", "least_change_taken_as_resolved": "0.45 eV"}, "hole barrier": {"bar": "missed, with an error of 0.23 eV in a change of contact in spectra, against 0.20 for predicting no change, though it met the bar in devices and, over all the spectra, for a change of channel", "least_change_taken_as_resolved": "0.45 eV"}}, "failed": {"a barrier's change between two contacts, against spectra": "an error in a change of 0.23 eV, against a bar of 0.40 and 0.20 for predicting no change, though it beat that against devices"}}, "limits": "This is an ideal, clean and static contact to an undoped sheet, unlike a metal that is evaporated straight onto one. The free sheet's edges are moved rigidly, which leaves out the contact's screening of the gap and the mixing of their states. Barriers read from transistors can be far lower. Only pure Fe, Co and Ni have spin, and no charge density wave is looked for, though a contact's free top layer can relax into one. The sheet can shift one thin slab's work function by up to about 0.3 eV.", "caution": "Some of these results are doubtful; see the notes after them.", "definitions": "The electron barrier is the sheet's conduction edge less the Fermi level, and the hole barrier the Fermi level less its valence edge. The spacing is between the two facing planes of atoms. The work of separation parts the two without letting either relax.", "free_sheet": {"structure": "puckered", "lattice_A": [3.532, 4.607], "ionisation_energy_eV": 5.555, "electron_affinity_eV": 3.155}, "values": {"electron_barrier_eV": 0.973, "hole_barrier_eV": 1.427, "work_function_of_slab_underside_eV": 3.94, "vacuum_level_change_on_adding_sheet_eV": 0.4, "rigid_work_of_separation_J_per_m2": 3.868, "spacing_between_outer_planes_A": 1.368}, "cells": [{"contact_thickness": "8 planes", "contact_strains": [0.0054, -0.004], "area_A2": 81.37, "weight": 0.5, "values": {"electron_barrier_eV": 0.967, "hole_barrier_eV": 1.433, "work_function_of_slab_underside_eV": 3.912, "vacuum_level_change_on_adding_sheet_eV": 0.423, "rigid_work_of_separation_J_per_m2": 3.859, "spacing_between_outer_planes_A": 1.373}, "largest_force_eV_per_A": 0.031, "structure_from_learned_potential": {"cell_A": [[0.0, 4.607, 0.0], [-17.662, 0.0, 0.0], [0.0, 0.0, 27.285]], "symbols": ["Ge", "Ge", "S", "S", "Ge", "Ge", "S", "S", "Ge", "Ge", "S", "S", "Ge", "Ge", "S", "S", "Ge", "Ge", "S", "S", "Ti", "Ti", "Ti", "Ti", "Ti", "Ti", "Ti", "Ti", "Ti", "Ti", "Ti", "Ti", "Ti", "Ti", "Ti", "Ti", "Ti", "Ti", "Ti", "Ti", "Ti", "Ti", "Ti", "Ti", "Ti", "Ti", "Ti", "Ti", "Ti", "Ti", "Ti", "Ti", "Ti", "Ti", "Ti", "Ti", "Ti", "Ti", "Ti", "Ti", "Ti", "Ti", "Ti", "Ti", "Ti", "Ti", "Ti", "Ti"], "positions_A": [[-17.985, 2.401, 16.994], [-16.687, 4.597, 20.241], [-18.438, 3.044, 19.967], [-16.371, 5.39, 17.536], [-14.802, 2.474, 16.93], [-13.26, 4.621, 20.285], [-14.972, 3.09, 20.028], [-13.245, 5.401, 17.524], [-11.692, 2.477, 16.928], [-9.836, 4.609, 20.227], [-11.543, 3.095, 20.013], [-10.118, 5.396, 17.53], [-8.493, 2.404, 17.004], [-6.337, 4.538, 19.778], [-8.074, 3.06, 19.972], [-6.977, 5.282, 17.473], [-4.418, 2.586, 16.738], [-2.509, 4.528, 19.77], [-4.42, 3.007, 18.988], [-1.854, 5.292, 17.462], [-0.111, -0.085, 15.703], [-3.058, 0.138, 15.527], [-5.777, 0.139, 15.53], [-8.717, -0.088, 15.703], [-11.732, -0.004, 15.688], [-14.763, -0.004, 15.691], [-16.232, 2.299, 14.48], [-1.505, 2.325, 14.442], [-4.419, 2.355, 14.351], [-7.329, 2.324, 14.437], [-10.259, 2.296, 14.483], [-13.246, 2.312, 14.475], [-16.191, 0.0, 13.02], [-1.472, 0.0, 13.02], [-4.416, 0.0, 13.02], [-7.359, 0.0, 13.02], [-10.303, 0.0, 13.02], [-13.247, 0.0, 13.02], [-14.719, 2.303, 11.967], [-17.662, 2.303, 11.967], [-2.944, 2.303, 11.967], [-5.888, 2.303, 11.967], [-8.831, 2.303, 11.967], [-11.775, 2.303, 11.967], [-14.719, 0.0, 10.343], [0.0, 0.0, 10.343], [-2.944, 0.0, 10.343], [-5.888, 0.0, 10.343], [-8.831, 0.0, 10.343], [-11.775, 0.0, 10.343], [-13.247, 2.303, 9.413], [-16.191, 2.303, 9.413], [-1.472, 2.303, 9.413], [-4.416, 2.303, 9.413], [-7.359, 2.303, 9.413], [-10.303, 2.303, 9.413], [-13.247, 0.0, 7.874], [-16.191, 0.0, 7.874], [-1.472, 0.0, 7.874], [-4.416, 0.0, 7.874], [-7.359, 0.0, 7.874], [-10.303, 0.0, 7.874], [-11.775, 2.303, 7.0], [-14.719, 2.303, 7.0], [-17.662, 2.303, 7.0], [-2.944, 2.303, 7.0], [-5.888, 2.303, 7.0], [-8.831, 2.303, 7.0]]}, "structure_after_dft": {"cell_A": [[0.0, 4.607, 0.0], [-17.662, 0.0, 0.0], [0.0, 0.0, 27.285]], "symbols": ["Ge", "Ge", "S", "S", "Ge", "Ge", "S", "S", "Ge", "Ge", "S", "S", "Ge", "Ge", "S", "S", "Ge", "Ge", "S", "S", "Ti", "Ti", "Ti", "Ti", "Ti", "Ti", "Ti", "Ti", "Ti", "Ti", "Ti", "Ti", "Ti", "Ti", "Ti", "Ti", "Ti", "Ti", "Ti", "Ti", "Ti", "Ti", "Ti", "Ti", "Ti", "Ti", "Ti", "Ti", "Ti", "Ti", "Ti", "Ti", "Ti", "Ti", "Ti", "Ti", "Ti", "Ti", "Ti", "Ti", "Ti", "Ti", "Ti", "Ti", "Ti", "Ti", "Ti", "Ti"], "positions_A": [[-17.994, 2.56, 17.042], [-16.675, 4.672, 20.065], [-18.422, 3.086, 19.69], [-16.387, 5.436, 17.481], [-14.814, 2.595, 16.977], [-13.247, 4.697, 20.121], [-14.958, 3.146, 19.79], [-13.247, 5.457, 17.486], [-11.682, 2.596, 16.978], [-9.818, 4.67, 20.068], [-11.536, 3.144, 19.792], [-10.108, 5.438, 17.479], [-8.499, 2.56, 17.042], [-6.306, 4.595, 19.648], [-8.071, 3.085, 19.693], [-6.935, 5.419, 17.317], [-4.417, 2.539, 16.72], [-2.526, 4.595, 19.646], [-4.416, 3.074, 18.992], [-1.898, 5.42, 17.316], [-0.166, 0.02, 15.672], [-3.066, 0.092, 15.403], [-5.766, 0.093, 15.404], [-8.666, 0.02, 15.672], [-11.729, 0.079, 15.661], [-14.766, 0.079, 15.661], [-16.252, 2.259, 14.574], [-1.498, 2.29, 14.536], [-4.416, 2.325, 14.355], [-7.334, 2.291, 14.535], [-10.243, 2.259, 14.574], [-13.247, 2.292, 14.577], [-16.191, 0.0, 12.985], [-1.472, 0.0, 12.985], [-4.416, 0.0, 12.985], [-7.359, 0.0, 12.985], [-10.303, 0.0, 12.985], [-13.247, 0.0, 12.985], [-14.719, 2.303, 12.04], [-17.662, 2.303, 12.04], [-2.944, 2.303, 12.04], [-5.888, 2.303, 12.04], [-8.831, 2.303, 12.04], [-11.775, 2.303, 12.04], [-14.719, 0.0, 10.422], [0.0, 0.0, 10.422], [-2.944, 0.0, 10.422], [-5.888, 0.0, 10.422], [-8.831, 0.0, 10.422], [-11.775, 0.0, 10.422], [-13.247, 2.303, 9.525], [-16.191, 2.303, 9.525], [-1.472, 2.303, 9.525], [-4.416, 2.303, 9.525], [-7.359, 2.303, 9.525], [-10.303, 2.303, 9.525], [-13.247, 0.0, 7.914], [-16.191, 0.0, 7.914], [-1.472, 0.0, 7.914], [-4.416, 0.0, 7.914], [-7.359, 0.0, 7.914], [-10.303, 0.0, 7.914], [-11.775, 2.303, 7.071], [-14.719, 2.303, 7.071], [-17.662, 2.303, 7.071], [-2.944, 2.303, 7.071], [-5.888, 2.303, 7.071], [-8.831, 2.303, 7.071]]}}, {"contact_thickness": "10 planes", "contact_strains": [0.0054, -0.004], "area_A2": 81.37, "weight": 0.5, "values": {"electron_barrier_eV": 0.978, "hole_barrier_eV": 1.421, "work_function_of_slab_underside_eV": 3.967, "vacuum_level_change_on_adding_sheet_eV": 0.376, "rigid_work_of_separation_J_per_m2": 3.878, "spacing_between_outer_planes_A": 1.362}, "largest_force_eV_per_A": 0.03, "structure_from_learned_potential": {"cell_A": [[0.0, 4.607, 0.0], [-17.662, 0.0, 0.0], [0.0, 0.0, 29.809]], "symbols": ["Ge", "Ge", "S", "S", "Ge", "Ge", "S", "S", "Ge", "Ge", "S", "S", "Ge", "Ge", "S", "S", "Ge", "Ge", "S", "S", "Ti", "Ti", "Ti", "Ti", "Ti", "Ti", "Ti", "Ti", "Ti", "Ti", "Ti", "Ti", "Ti", "Ti", "Ti", "Ti", "Ti", "Ti", "Ti", "Ti", "Ti", "Ti", "Ti", "Ti", "Ti", "Ti", "Ti", "Ti", "Ti", "Ti", "Ti", "Ti", "Ti", "Ti", "Ti", "Ti", "Ti", "Ti", "Ti", "Ti", "Ti", "Ti", "Ti", "Ti", "Ti", "Ti", "Ti", "Ti", "Ti", "Ti", "Ti", "Ti", "Ti", "Ti", "Ti", "Ti", "Ti", "Ti", "Ti", "Ti"], "positions_A": [[-17.986, 2.403, 19.521], [-16.684, 4.598, 22.764], [-18.435, 3.045, 22.49], [-16.371, 5.392, 20.06], [-14.801, 2.475, 19.454], [-13.258, 4.622, 22.808], [-14.97, 3.091, 22.551], [-13.244, 5.402, 20.051], [-11.692, 2.477, 19.454], [-9.833, 4.609, 22.753], [-11.541, 3.095, 22.541], [-10.118, 5.396, 20.054], [-8.492, 2.403, 19.529], [-6.334, 4.538, 22.306], [-8.071, 3.06, 22.5], [-6.975, 5.283, 20.001], [-4.417, 2.586, 19.263], [-2.506, 4.528, 22.295], [-4.417, 3.009, 21.512], [-1.853, 5.293, 19.988], [-0.112, -0.084, 18.228], [-3.058, 0.137, 18.055], [-5.776, 0.139, 18.057], [-8.715, -0.088, 18.229], [-11.732, -0.003, 18.214], [-14.763, -0.003, 18.218], [-16.232, 2.299, 17.006], [-1.506, 2.324, 16.967], [-4.419, 2.354, 16.874], [-7.328, 2.324, 16.961], [-10.258, 2.297, 17.008], [-13.246, 2.313, 17.0], [-16.191, 0.0, 15.548], [-1.472, 0.0, 15.548], [-4.416, 0.0, 15.548], [-7.359, 0.0, 15.548], [-10.303, 0.0, 15.548], [-13.247, 0.0, 15.548], [-14.719, 2.303, 14.486], [-17.662, 2.303, 14.486], [-2.944, 2.303, 14.486], [-5.888, 2.303, 14.486], [-8.831, 2.303, 14.486], [-11.775, 2.303, 14.486], [-14.719, 0.0, 12.87], [0.0, 0.0, 12.87], [-2.944, 0.0, 12.87], [-5.888, 0.0, 12.87], [-8.831, 0.0, 12.87], [-11.775, 0.0, 12.87], [-13.247, 2.303, 11.948], [-16.191, 2.303, 11.948], [-1.472, 2.303, 11.948], [-4.416, 2.303, 11.948], [-7.359, 2.303, 11.948], [-10.303, 2.303, 11.948], [-13.247, 0.0, 10.284], [-16.191, 0.0, 10.284], [-1.472, 0.0, 10.284], [-4.416, 0.0, 10.284], [-7.359, 0.0, 10.284], [-10.303, 0.0, 10.284], [-11.775, 2.303, 9.413], [-14.719, 2.303, 9.413], [-17.662, 2.303, 9.413], [-2.944, 2.303, 9.413], [-5.888, 2.303, 9.413], [-8.831, 2.303, 9.413], [-11.775, 0.0, 7.836], [-14.719, 0.0, 7.836], [0.0, 0.0, 7.836], [-2.944, 0.0, 7.836], [-5.888, 0.0, 7.836], [-8.831, 0.0, 7.836], [-10.303, 2.303, 7.0], [-13.247, 2.303, 7.0], [-16.191, 2.303, 7.0], [-1.472, 2.303, 7.0], [-4.416, 2.303, 7.0], [-7.359, 2.303, 7.0]]}, "structure_after_dft": {"cell_A": [[0.0, 4.607, 0.0], [-17.662, 0.0, 0.0], [0.0, 0.0, 29.809]], "symbols": ["Ge", "Ge", "S", "S", "Ge", "Ge", "S", "S", "Ge", "Ge", "S", "S", "Ge", "Ge", "S", "S", "Ge", "Ge", "S", "S", "Ti", "Ti", "Ti", "Ti", "Ti", "Ti", "Ti", "Ti", "Ti", "Ti", "Ti", "Ti", "Ti", "Ti", "Ti", "Ti", "Ti", "Ti", "Ti", "Ti", "Ti", "Ti", "Ti", "Ti", "Ti", "Ti", "Ti", "Ti", "Ti", "Ti", "Ti", "Ti", "Ti", "Ti", "Ti", "Ti", "Ti", "Ti", "Ti", "Ti", "Ti", "Ti", "Ti", "Ti", "Ti", "Ti", "Ti", "Ti", "Ti", "Ti", "Ti", "Ti", "Ti", "Ti", "Ti", "Ti", "Ti", "Ti", "Ti", "Ti"], "positions_A": [[-17.994, 2.544, 19.552], [-16.675, 4.654, 22.58], [-18.422, 3.067, 22.204], [-16.389, 5.422, 20.001], [-14.814, 2.58, 19.482], [-13.246, 4.681, 22.634], [-14.958, 3.13, 22.301], [-13.247, 5.444, 20.002], [-11.682, 2.581, 19.483], [-9.817, 4.651, 22.584], [-11.535, 3.129, 22.303], [-10.105, 5.423, 19.999], [-8.499, 2.544, 19.552], [-6.304, 4.573, 22.164], [-8.07, 3.065, 22.207], [-6.932, 5.404, 19.838], [-4.416, 2.524, 19.228], [-2.527, 4.573, 22.162], [-4.416, 3.053, 21.501], [-1.901, 5.405, 19.836], [-0.166, 0.01, 18.192], [-3.065, 0.084, 17.918], [-5.767, 0.084, 17.919], [-8.665, 0.01, 18.192], [-11.723, 0.07, 18.18], [-14.772, 0.071, 18.18], [-16.245, 2.255, 17.071], [-1.49, 2.285, 17.032], [-4.416, 2.319, 16.858], [-7.342, 2.285, 17.03], [-10.249, 2.254, 17.072], [-13.247, 2.288, 17.078], [-16.191, 0.0, 15.505], [-1.472, 0.0, 15.505], [-4.416, 0.0, 15.505], [-7.359, 0.0, 15.505], [-10.303, 0.0, 15.505], [-13.247, 0.0, 15.505], [-14.719, 2.303, 14.55], [-17.662, 2.303, 14.55], [-2.944, 2.303, 14.55], [-5.888, 2.303, 14.55], [-8.831, 2.303, 14.55], [-11.775, 2.303, 14.55], [-14.719, 0.0, 12.92], [0.0, 0.0, 12.92], [-2.944, 0.0, 12.92], [-5.888, 0.0, 12.92], [-8.831, 0.0, 12.92], [-11.775, 0.0, 12.92], [-13.247, 2.303, 12.031], [-16.191, 2.303, 12.031], [-1.472, 2.303, 12.031], [-4.416, 2.303, 12.031], [-7.359, 2.303, 12.031], [-10.303, 2.303, 12.031], [-13.247, 0.0, 10.365], [-16.191, 0.0, 10.365], [-1.472, 0.0, 10.365], [-4.416, 0.0, 10.365], [-7.359, 0.0, 10.365], [-10.303, 0.0, 10.365], [-11.775, 2.303, 9.495], [-14.719, 2.303, 9.495], [-17.662, 2.303, 9.495], [-2.944, 2.303, 9.495], [-5.888, 2.303, 9.495], [-8.831, 2.303, 9.495], [-11.775, 0.0, 7.877], [-14.719, 0.0, 7.877], [0.0, 0.0, 7.877], [-2.944, 0.0, 7.877], [-5.888, 0.0, 7.877], [-8.831, 0.0, 7.877], [-10.303, 2.303, 7.051], [-13.247, 2.303, 7.051], [-16.191, 2.303, 7.051], [-1.472, 2.303, 7.051], [-4.416, 2.303, 7.051], [-7.359, 2.303, 7.051]]}}], "notes_on_the_results": {"notes": ["a bond in the sheet has changed by over 10%, so the barriers only say where the free sheet's edges would lie"]}, "run_times": ["starting structure from the learned potential PET-MAD, 2 runs (68 to 80 atoms): 90 to 102 s each on 16 vCPUs (AMD EPYC).", "r²SCAN+rVV10 relaxation in our DFT code, 2 runs (68 to 80 atoms): 747 to 873 s each on 16 vCPUs (AMD EPYC).", "r²SCAN+rVV10 single point in our DFT code, 2 runs (68 to 80 atoms): 75 to 155 s each on 60 vCPUs (AMD EPYC, Intel Xeon).", "r²SCAN+rVV10 single points on the whole and its two parts in our DFT code, 2 runs (68 to 80 atoms): 442 to 946 s each on 16 vCPUs (AMD EPYC, Intel Xeon)."]}